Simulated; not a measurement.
{"formula": "AlPO4", "space_group": "R-3", "property": "surface energy and band edges", "of": {"face": "(1 0 -1 0)", "termination": "O (out of 4 O), with AlPO at 1.47 Å, O at 1.62 Å, 3 O (out of 4 O) at 1.97 Å and AlPO3 at 2.38 Å beneath it as cut"}, "method": {"name": "r²SCAN on a slab, with HSE06 for the band edges that are marked so", "program": "dft", "known_error": "In our tests on ten faces, ionisation energies were on average 0.4 eV off in HSE06 and 0.8 in r²SCAN, and up to 1.1 and 1.7 too low (MgO), and seven faces' affinities 0.3 and 0.4 eV off on average, and up to 0.9 and 1.2; the surface energy is untested."}, "notes": ["The cut parts groups that share a corner in the crystal, and leaves the bridging O on only one of them. Such a face may bond again in a way that wasn't found, and lie much lower.", "The band edges are the crystal's own, and leave out the face's states in the gap.", "The cut isn't flat, but goes round some atoms.", "The cut breaks 3.8 Al–O (1.73 Å) bonds per nm², for the two new faces together.", "The slab is bare and stoichiometric. A learned potential (PET-OMat) chose its cut and starting positions, from which r²SCAN relaxed it, with its middle held. A reconstruction may have been missed.", "The remaining notes are on the crystal's structure and ground state.", "The gap in r²SCAN is typically 20 to 30% too narrow, by our tests."], "caution": "Some of these results are doubtful; see the notes after them.", "values": {"surface_energy_J_per_m2": 1.01, "ionisation_energy_eV": 10.44, "electron_affinity_eV": 3.96, "ionisation_energy_hse06_eV": 11.36, "electron_affinity_hse06_eV": 3.79, "gap_at_face_eV": 2.71, "filled_surface_states_above_valence_top_eV": 3.1, "empty_surface_states_below_conduction_bottom_eV": 0.67, "tensile_surface_stress_averaged_over_directions_N_per_m": 0.2, "outer_atoms_move_out_from_slab_middle_A": {"O": 0.06}}, "structure": {"cell": {"a": 20.885, "c": 5.011}, "sites": [["Al", "18f", 0.0493, 0.2479, 0.3056], ["P", "18f", 0.0505, 0.8049, 0.2091], ["O", "18f", 0.0095, 0.5847, 0.9859], ["O", "18f", 0.0119, 0.2037, 0.608], ["O", "18f", 0.0209, 0.7791, 0.9282], ["O", "18f", 0.1086, 0.5559, 0.8633]], "relaxed_in": "r²SCAN", "starting_structure": "a calculated one from the Materials Project", "slab": {"atoms": 108, "thickness_A": 18.1, "surface_cell": {"a": 5.01, "b": 20.89, "gamma": 90.0}}}, "ground_state": {"method": "r²SCAN", "program": "dft", "energy_above_hull_meV_per_atom": 15, "magnetic_order": "none"}, "notes_on_the_results": {"notes": ["Relaxing moves Al atoms by up to 1.1 Å, so the values are of a face that has rearranged, and may no longer end as it was cut.", "The gap at the face isn't converged with thickness: a thinner slab's is at most 1.75 eV.", "The gap is wider than any in our tests, so the band edges may be off by more than in those.", "The remaining notes are on the crystal's structure and ground state.", "The crystal lies 15 meV per atom above another structure of this formula, a measured one (COD 9010367) in space group P3_121."]}, "run_times": {"this_property": ["The learned potential PET-OMat, first guess at the structure, which DFT may not use (36 atoms): 13 s on 4 vCPUs (AMD EPYC).", "The learned potential PET-OMat, screening and relaxations of candidate slabs, 4 runs: from 4.8 min (at most 128 atoms, 1 face) to 23 min (at most 128 atoms, 10 faces) on 16 vCPUs, summing to 54 min.", "r²SCAN relaxation in a fixed cell, 6 runs (cell with vacuum): from 30 s (36 atoms, 8 k-points, 5 steps) to 4.9 min (180 atoms, 4 k-points, 7 steps) on 16 vCPUs, summing to 9.8 min.", "r²SCAN single point, 8 runs (cell with vacuum): from 6 s (36 atoms, 8 k-points) to 53 s (180 atoms, 4 k-points) on 16 vCPUs, summing to 3.9 min.", "r²SCAN single point, 4 runs (36 atoms): from 16 s (3 k-points, cell with vacuum) to 42 s (24 k-points) on 4 vCPUs (Intel Xeon), summing to 1.9 min.", "r²SCAN single point with band energies, 3 runs (cell with vacuum): from 50 s (108 atoms, 4 k-points, bands at 14 k-points) to 5.2 min (180 atoms, 4 k-points, bands at 14 k-points) on 16 vCPUs, summing to 6.9 min.", "r²SCAN single point with band energies (36 atoms, 16 k-points, bands at 1 k-point): 18 s on 4 vCPUs (Intel Xeon).", "HSE06 single point with band energies (36 atoms, 16 k-points, bands at 1 k-point): 25 s on 16 vCPUs (AMD EPYC).", "HSE06 single point, 3 runs (cell with vacuum): from 17 s (36 atoms, 3 k-points) to 85 s (72 atoms, 3 k-points) on 16 vCPUs, summing to 2.3 min.", "Together these used 21 vCPU-hours.", "These runs were for 3 cuts of its faces together."]}}